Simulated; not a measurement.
{"formula": "Cs3Rb2ReO6", "space_group": "C2/m", "property": "orbital make-up of the electronic states", "method": {"name": "r²SCAN, with Löwdin's projections of the states", "program": "our DFT code", "known_error": "In our tests on 61 crystals, our DFT code and VASP agreed within 0.05 eV on a centre and 1 point on a share nine times in ten, but another choice of orbitals often changes a share by 10 to 60% of itself, and typically moves a centre by 0.1 eV, or by 0.3 for an early metal's d and 0.7 for a metal's p."}, "notes": ["Our DFT code projects the states on free atoms' orbitals, made orthogonal by Löwdin's method, and our own script averages over energy, so counts and shares are approximate.", "A shell's centre is the mean energy of the middle 80% of its filled states, over all its element's atoms, and its marks are the means around their 10% and 90% points. Its count includes its share of the bonds, so a formally empty shell has one too.", "What a shell has below the lowest energy that is counted, as in the 2s bands of N, O and F, is left out, so its count can be short.", "Energies are from the valence-band top, and states are counted down to −12 eV, or −17 for Cs 5p and Rb 4p. A shell may have gaps between its marks, so its centre is a mean and needn't be a level. Weight in a distant band can pull a mark far out, and the centre too.", "The shares of the highest filled and the lowest empty state are means over any states that are degenerate with them. Those within 0.3 eV can differ, since a flatter band nearby can outweigh that state.", "The rest of the states lies in shells that aren't named, such as most elements' outer s, or in no orbital, as between the atoms. Most metals' empty p shells aren't projected on, so their neighbours' counts and shares take in part of that weight.", "The empty d shell of Cs isn't projected on, so the other atoms' shares take in part of that weight.", "These states are calculated without spin–orbit coupling, which would split Cs 5p, Rb 4p and Re 5d.", "The remaining notes are on the crystal's structure and ground state.", "The gap in r²SCAN is typically 20 to 30% too narrow, by our tests."], "values": {"filled_shells": {"Cs 5p": {"electrons_per_atom": 5.9, "centre_eV": -8.02, "lower_mark_eV": -8.9, "upper_mark_eV": -7.2}, "Rb 4p": {"electrons_per_atom": 6.0, "centre_eV": -9.93, "lower_mark_eV": -10.3, "upper_mark_eV": -9.4}, "Re 5d": {"electrons_per_atom": 3.9, "centre_eV": -4.1, "lower_mark_eV": -4.7, "upper_mark_eV": -3.8}, "O 2p": {"electrons_per_atom": 5.1, "centre_eV": -1.59, "lower_mark_eV": -4.3, "upper_mark_eV": -0.2}}, "shares_within_0.3_eV_of_the_valence_band_top_percent": {"O 2p": 96, "the rest": 4}, "shares_within_0.3_eV_of_the_conduction_band_bottom_percent": {"Re 5d": 45, "O 2p": 31, "the rest": 24}, "shares_of_the_highest_filled_state_percent": {"O 2p": 97, "the rest": 3}, "shares_of_the_lowest_empty_state_percent": {"Re 5d": 41, "O 2p": 23, "the rest": 36}}, "structure": {"cell": {"a": 6.706, "b": 11.617, "c": 6.676, "beta": 108.83}, "sites": [["Cs", "2a", 0, 0, 0], ["Cs", "4g", 0, 0.3321, 0], ["Rb", "4h", 0, 0.1667, 0.5], ["Re", "2d", 0, 0.5, 0.5], ["O", "4i", 0.3284, 0, 0.6792], ["O", "8j", 0.1734, 0.3846, 0.671]], "relaxed_in": "r²SCAN", "starting_structure": "a calculated one from the Open Quantum Materials Database"}, "ground_state": {"method": "r²SCAN", "program": "our DFT code", "energy_above_hull_meV_per_atom": 0, "magnetic_order": "none"}, "notes_on_the_results": {"notes": ["The highest energy at which Cs 5p holds most of the states is −7.30 eV, and the next band begins 2.60 eV above that. The highest energy at which Rb 4p holds most of the states is −9.60 eV, and the next band begins 0.40 eV above that."]}, "run_times": {"this_property": ["Our DFT code, r²SCAN single point with density of states (12 atoms, 100 k-points, 900-point k-mesh for the density of states): 35 s on 16 vCPUs (Intel Xeon)."]}}